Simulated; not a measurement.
{"formula": "K4AsH", "space_group": "C2/c", "property": "relaxed structure and formation energy", "method": {"name": "r²SCAN+rVV10", "program": "dft"}, "notes": ["A learned potential took the relaxation's first steps, and DFT finished it. No distortion of lower symmetry was looked for, except any that an order of spins or orbitals brings, so the crystal may be unstable against one.", "The hull is built from a list of measured and predicted phases of these elements, in the same method. Most of those were relaxed by a learned potential and then loosely by DFT, which in a few left the potential's cell as it was.", "A label such as K1 counts that element's sites, in the structure's order.", "The formation energy is relative to bcc K, grey As and H₂ molecules.", "Our list of phases has no other structure of this formula, so none was compared."], "caution": "Some of these results are doubtful; see the notes after them.", "structure": {"cell": {"a": 9.723, "b": 15.889, "c": 7.119, "beta": 127.9}, "sites": [["K", "8f", 0.137, 0.2043, 0.1203], ["K", "8f", 0.233, 0.4712, 0.2672], ["As", "4e", 0, 0.6323, 0.25], ["H", "4e", 0, 0.0761, 0.25]], "relaxed_in": "r²SCAN+rVV10", "before_relaxation": {"source": "a calculated one from the Alexandria database", "space_group": "C2/c", "cell": {"a": 9.926, "b": 16.012, "c": 7.224, "beta": 128.75}, "sites": [["K", "8f", 0.1408, 0.2043, 0.1222], ["K", "8f", 0.2304, 0.4681, 0.2748], ["As", "4e", 0, 0.6314, 0.25], ["H", "4e", 0, 0.0819, 0.25]]}}, "values": {"formation_energy_eV_per_atom": -0.351, "energy_above_hull_meV_per_atom": 65, "cohesive_energy_eV_per_atom": 1.87, "band_gap_eV": 0.85, "gap_is_direct": false, "least_direct_gap_eV": 0.9, "density_g_per_cm3": 1.78, "volume_Å3_per_atom": 36.16, "magnetic_order": "none", "dimensions_of_bonding": 3, "is_polar": false, "nearest_neighbours_Å": {"K–H": 2.86, "K–As": 3.26}, "neighbours": {"K1": "1 H at 2.88 Å and 2 As at 3.26 and 3.34 Å (As–K–As 110°) [KHAs₂, with angles of 107, 110 and 140°]", "K2": "2 H at 2.86 and 3.15 Å and 2 As at 3.34 and 3.37 Å (As–K–As 110°) [KH₂As₂, with angles of 91 to 134°]", "As": "8 K (2 at 3.26, 4 at 3.34 and 2 at 3.37 Å)", "H": "6 K (2 at 2.86, 2 at 2.88 and 2 at 3.15 Å)"}, "shortest_distances_of_other_pairs_Å": {"K–K": 3.68}, "lowest_mixture_of_other_formulas": [{"formula": "K3As", "space_group": "P6_3/mmc", "share_of_atoms": 0.667, "formation_energy_eV_per_atom": -0.468, "structure_is_from": "the Materials Project"}, {"formula": "KH", "space_group": "Fm-3m", "share_of_atoms": 0.333, "formation_energy_eV_per_atom": -0.309, "structure_is_from": "the Materials Project"}], "energy_above_that_mixture_meV_per_atom": 65}, "notes_on_the_results": {"notes": ["No moments survive from a start with parallel spins.", "The band gap is indirect, from a point near k = (0.72, 0, −0.17) to a point near k = (0.23, 0, 0.01). The least direct gap lies at a point near k = (0.23, 0, 0.01). Here k is in the reciprocal axes of the conventional cell.", "At its size, the gap in r²SCAN+rVV10 is typically 20 to 40% too narrow, by our tests, and can be under half the real one."], "on_the_method": {"known_error": "On compounds with a large volume per atom in our tests, it missed measured formation enthalpies by 0.06 eV per atom and volumes by 1.7% on average. Its competing phases and elements may have used any of our builds. Put on one zero, their energies agreed within 0.13 meV per atom in nine of ten, but about one magnetic run in fifty ended in another state."}}, "run_times": {"relaxation_and_ground_state": ["The learned potential PET-MAD, first guess at the structure, which DFT may not use (12 atoms): 9 s on 4 vCPUs (AMD EPYC).", "r²SCAN+rVV10 single point (12 atoms, 24 k-points, spin-polarised): 37 s on 4 vCPUs (Intel Xeon).", "r²SCAN+rVV10 relaxation, 2 runs (12 atoms): 15 s (45 k-points, 7 steps) and 23 s (90 k-points, 2 steps) on 16 vCPUs (Intel Xeon).", "r²SCAN+rVV10 single point with band energies, 2 runs (12 atoms, 60 k-points): 8 s (bands at 36 k-points) and 19 s (bands at 113 k-points) on 16 vCPUs (Intel Xeon).", "Together these used 20 vCPU-minutes."]}}